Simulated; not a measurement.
{"formula": "Cr4GaC2P", "space_group": "P-6m2", "property": "magnetic moments under pressure", "method": {"name": "r²SCAN, from cells of slightly less and more volume with the shape and atoms relaxed, at 0 K", "program": "dft", "known_error": "In our tests of r²SCAN on three strongly magnetic metals, the net moment's fall with pressure was within 12% of the measured one in two of them, but three times too small in YFe₂, and in 29 crystals whose d ln m/d ln V was 1 or more, another meta-GGA found no magnetic order in half, and typically differed by a factor of two in the rest."}, "notes": ["r²SCAN can give V, Cr or Mn moments that are too large, or that the real metal lacks, and may then make it far too soft. In one test, on ten metals in which a third or more of the atoms were of those elements and had at least 1 μB, three bulk moduli were 24 to 43% below the measured ones, and the rest within 18%.", "The remaining notes are on the crystal's structure and ground state.", "r²SCAN puts the magnetic metals Cr, Fe and Co too low in energy beside many of their compounds, so one that has been made can seem unstable, most of all where that element is among its competing phases.", "r²SCAN can give a metal moments that are too large, or that the real one lacks, and can choose the wrong order."], "structure": {"cell": {"a": 3.03, "c": 11.572}, "sites": [["Cr", "2g", 0, 0, 0.3564], ["Cr", "2h", "1/3", "2/3", 0.1785], ["Ga", "1a", 0, 0, 0], ["C", "2i", "2/3", "1/3", 0.2621], ["P", "1d", "1/3", "2/3", 0.5]], "relaxed_in": "r²SCAN", "starting_structure": "a calculated one from the Open Quantum Materials Database"}, "values": {"log_moment_slope_with_log_volume": 1.71, "hydrostatic_bulk_modulus_GPa": 141}, "ground_state": {"method": "r²SCAN", "program": "dft", "energy_above_hull_meV_per_atom": 43, "magnetic_order": "ferrimagnetic"}, "notes_on_the_results": {"notes": ["With 2% less and more volume (steps of 0.02 in ln V), and the shape and atoms relaxed, in the same magnetic order, the pressure changes by +2.91 and −2.73 GPa, which is a bulk modulus of 141 GPa. Each 1% of volume changes a by 0.35% and c by 0.30%.", "The integral of the spin density's size, which is 1.17 μB per atom, changes by −3.57% when squeezed and by +3.27% when stretched, so d ln m/d ln V is 1.71. The net moment changes by +0.026 and −0.034 μB per formula unit."]}, "run_times": {"this_property": ["r²SCAN relaxation in a fixed cell, 5 runs (8 atoms, 1,280 k-points, spin-polarised): from 6 s (1 step) to 28 s (4 steps) on 16 vCPUs, summing to 79 s."]}}